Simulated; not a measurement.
{"material": "HfO2 with Al on 6.25% of the cation sites and compensating vacancies on 1.56% of the O sites, with the dopants in quasi-random arrangement 3, stress-free", "series": ["HfO2 with 2 Al on cation sites and 1 anion vacancy, in a cell of 32 formula units, stress-free: the dopants' arrangement changes", "HfO2 with 2 X on cation sites and 1 anion vacancy, in a cell of 32 formula units, with the dopants in quasi-random arrangement 3, stress-free: the element X changes", "HfO2 with 2n Al on cation sites and n anion vacancies, in a cell of 32 formula units, with the dopants in quasi-random arrangement 3, stress-free: the number n changes"], "method": "Plane-wave PAW DFT in our DFT code, with static nuclei, in a neutral periodic cell of 32 formula units, Hf30Al2O63. Structures were searched with the learned potential PET-MAD, which also proposed the steps, and relaxed on r²SCAN+rVV10's forces at the k-point (¼, ¼, ¼). Values in r²SCAN, PBEsol and LDA are each relaxed again in that functional, on its own lattice, and HSE06's are single points on the r²SCAN+rVV10 structures. Energies, gaps and charges are taken on four k-points that include Γ, after a search for lower electronic states, which also tries spin in the main method, and in the others if the gap is narrow. A gap is between the last filled and the first empty level there, a defect's included. The smooth cutoff is centred at 570 eV, or 510 eV in HSE06. The cell's edges are free and its angles held, but for the monoclinic phase's own. The polar phase's long axis is a, its polar and spacer layers alternate along b, and its polar axis is c. Space groups are those of the pure oxides. Each phase was tested for a plateau by relaxing its atoms further, towards 0.001 eV/Å, and then its cell if they moved, and any fall of over 0.5 meV per formula unit was kept. The cations are in one fixed quasi-random arrangement. Coordinations are Hoppe's effective ones, with their weighted bond lengths. PET-MAD tried each compensating vacancy or guest anion on each site in turn, separately in each stress-free phase. The search for the tetragonal phase leans against forms in which Hf and Zr lose their eighth bond, and of two searches for a sevenfold phase, one that keeps it whole is preferred to one that half collapses. Two cells' levels are lined up by the mean electrostatic potential at their O atoms. There is no vibrational, surface or interface energy.", "known_errors": ["The checks against measurements give mean differences, for r²SCAN+rVV10 unless another method is named. Our marks were set beforehand. A value's is in brackets, and changes between compositions or stresses have to be within 50% of their size, with 80% going the right way.", "The polar phase's lattice constants, against measured ones of HfO2 with Ce, Y or Zr and of ZrO2: 0.6% off on 16 values (mark 1%). This met our marks.", "The HSE06 gap, against a film of Hf0.5Zr0.5O2: 6% too high on 1 value (mark 10%). This met our marks.", "The tetragonal phase's energy over the monoclinic's at 0 K, against the heats of that change in hot HfO2 and ZrO2: 28% too high on 2 values (mark 30%); the change is 98% off. This missed our marks.", "Whether the dopants with which one lab found a high remanent polarisation (Y, La, Sr, Ba, Nd, Sm and Er) favour polar over monoclinic HfO2, at 6.25%, more than those with a low one (Al, Ga, In, Mg, Co and Ni): 42 of 42 pairs go the right way. This met our marks. The order within either group wasn't tested.", "Which way HfO2's phases move with more Y, Sr, Ba, Mg or Ce, against experiment: 5 of 6 go the right way. This met our marks. The wrong one is Mg's.", "Other dopants weren't checked, nor the effects of vacancies or strain.", "VASP's r²SCAN+rVV10 differs by 6% on 23 energies (of 36 meV per formula unit on average).", "In undoped crystals, on 33 energies (of 47 meV per formula unit on average), the differences from the RPA are 6% for r²SCAN+rVV10, 33% for r²SCAN, 13% for PBEsol, 35% for LDA and 50% for HSE06.", "A doped cell's stress-free phases are searched twice, the second time harder. So a lower form may remain.", "Another quasi-random arrangement of the dopants changed 84 energies between phases by 24% on average, and 28 meV per formula unit at most."], "doubts": ["Some of these results are doubtful; see the notes after them."], "energy_over_the_polar_phase_meV_per_formula_unit": {"monoclinic (P2₁/c)": {"r²SCAN+rVV10": -46.2, "r²SCAN": -61.4, "PBEsol": -60.5, "LDA": -50.3, "HSE06": -68.8, "methods_agree_on_the_sign": "yes"}, "antipolar orthorhombic (Pbca)": {"r²SCAN+rVV10": -12.9, "r²SCAN": -6.8, "PBEsol": -8.1, "LDA": -10.6, "HSE06": -2.3, "methods_agree_on_the_sign": "yes"}, "tetragonal (P4₂/nmc)": {"r²SCAN+rVV10": 13.5, "r²SCAN": 12.8, "PBEsol": 15.6, "LDA": 12.8, "HSE06": 9.5, "methods_agree_on_the_sign": "yes"}, "non-polar orthorhombic (Pbcn)": {"r²SCAN+rVV10": 48.2, "r²SCAN": 9.3, "PBEsol": 47.5, "HSE06": -10.3, "methods_agree_on_the_sign": "no among these, but there is no value in LDA"}}, "lowest_of_these": {"r²SCAN+rVV10": "monoclinic", "r²SCAN": "monoclinic", "PBEsol": "monoclinic", "LDA": "monoclinic", "HSE06": "monoclinic"}, "changes": {"from": "HfO2 with Al on 6.25% of the cation sites and compensating vacancies on 1.56% of the O sites, stress-free", "the polar phase's own energy, in meV per formula unit": {"r²SCAN+rVV10": 6.1, "r²SCAN": 6.1, "PBEsol": 4.5, "LDA": 4.7, "HSE06": 6.2, "methods_agree_on_the_sign": "yes"}, "the monoclinic (P2₁/c) phase's energy over the polar phase's, in meV per formula unit": {"r²SCAN+rVV10": -4.1, "r²SCAN": -2.4, "PBEsol": -3.0, "LDA": -4.3, "HSE06": -0.8, "methods_agree_on_the_sign": "too close to tell"}, "the antipolar orthorhombic (Pbca) phase's energy over the polar phase's, in meV per formula unit": {"r²SCAN+rVV10": -9.4, "r²SCAN": -9.6, "PBEsol": -7.2, "LDA": -7.4, "HSE06": -10.1, "methods_agree_on_the_sign": "yes"}, "the tetragonal (P4₂/nmc) phase's energy over the polar phase's, in meV per formula unit": {"r²SCAN+rVV10": -6.1, "r²SCAN": -6.1, "PBEsol": -4.5, "LDA": -4.6, "HSE06": -6.2, "methods_agree_on_the_sign": "yes", "note": "In the other case the tetragonal cell has lost many of its eighth bonds."}, "the non-polar orthorhombic (Pbcn) phase's energy over the polar phase's, in meV per formula unit": {"r²SCAN+rVV10": -5.6, "r²SCAN": -5.1, "PBEsol": -4.2, "HSE06": -4.5, "methods_agree_on_the_sign": "yes among these, but there is no value in LDA", "note": "The other case's record lists a doubt on this."}, "the polar phase's gap, in eV": {"r²SCAN+rVV10": 0.04, "r²SCAN": 0.06, "PBEsol": 0.06, "LDA": 0.05, "HSE06": 0.05, "methods_agree_on_the_sign": "yes"}, "the polar phase's last filled and first empty levels, in eV": {"HSE06": [-0.02, 0.04]}}, "phases": {"polar orthorhombic (Pca2₁)": {"search": "PET-MAD relaxed 91 starts, of which 91 kept this phase, and r²SCAN+rVV10 refined 13.", "r²SCAN+rVV10": {"a_b_c_A": [5.223, 4.993, 5.038], "volume_per_cation_site_A3": 32.85, "by_element": {"Al": {"coordination": 5.2, "bond_A": 1.932, "bader_charge_e": 2.59}, "Hf": {"coordination": 6.6, "bond_A": 2.124, "bader_charge_e": 2.73}, "O": {"coordination": 3.3, "bond_A": 2.11, "bader_charge_e": -1.38}}, "mean_anion_shifts_from_fluorite_A": {"tetragonal_along_a": 0.351, "polar_along_c": 0.245, "antipolar_along_c": 0.265}, "rms_shift_from_the_pure_phase_A": 0.13}, "r²SCAN": {"a_b_c_A": [5.245, 5.005, 5.053]}, "PBEsol": {"a_b_c_A": [5.219, 4.994, 5.036]}, "LDA": {"a_b_c_A": [5.168, 4.954, 4.992]}, "gap_eV": {"r²SCAN+rVV10": 4.3, "r²SCAN": 4.36, "PBEsol": 3.84, "LDA": 3.81, "HSE06": 5.45}, "lowest_sites_found": [{"what": "anion vacancy", "bonded_sites": ["Al", "Hf", "Hf"], "nearest_dopant_A": 2.1}]}, "monoclinic (P2₁/c)": {"search": "PET-MAD relaxed 91 starts, of which 91 kept this phase, and r²SCAN+rVV10 refined 7.", "r²SCAN+rVV10": {"a_b_c_A": [5.252, 5.085, 5.147], "angles_deg": [90.0, 90.0, 99.4], "volume_per_cation_site_A3": 33.9, "by_element": {"Al": {"coordination": 5.3, "bond_A": 1.936, "bader_charge_e": 2.59}, "Hf": {"coordination": 6.6, "bond_A": 2.119, "bader_charge_e": 2.72}, "O": {"coordination": 3.4, "bond_A": 2.108, "bader_charge_e": -1.38}}}, "r²SCAN": {"a_b_c_A": [5.277, 5.105, 5.149], "angles_deg": [90.0, 90.0, 99.6]}, "PBEsol": {"a_b_c_A": [5.259, 5.088, 5.144], "angles_deg": [90.0, 90.0, 99.7]}, "LDA": {"a_b_c_A": [5.21, 5.043, 5.104], "angles_deg": [90.0, 90.0, 99.7]}, "gap_eV": {"r²SCAN+rVV10": 4.27, "r²SCAN": 4.32, "PBEsol": 3.82, "LDA": 3.76, "HSE06": 5.44}, "last_filled_and_first_empty_levels'_shifts_from_the_polar_phase_eV": {"HSE06": [0.05, 0.04]}, "lowest_sites_found": [{"what": "anion vacancy", "bonded_sites": ["Al", "Hf", "Hf"], "nearest_dopant_A": 2.0}]}, "antipolar orthorhombic (Pbca)": {"search": "PET-MAD relaxed 91 starts, of which 91 kept this phase, and r²SCAN+rVV10 refined 18.", "r²SCAN+rVV10": {"a_b_c_A": [5.194, 4.979, 5.023], "volume_per_cation_site_A3": 32.47, "by_element": {"Al": {"coordination": 5.3, "bond_A": 1.946, "bader_charge_e": 2.59}, "Hf": {"coordination": 6.7, "bond_A": 2.127, "bader_charge_e": 2.73}, "O": {"coordination": 3.4, "bond_A": 2.113, "bader_charge_e": -1.38}}}, "r²SCAN": {"a_b_c_A": [5.205, 4.994, 5.039]}, "PBEsol": {"a_b_c_A": [5.193, 4.98, 5.022]}, "LDA": {"a_b_c_A": [5.15, 4.938, 4.977]}, "gap_eV": {"r²SCAN+rVV10": 4.39, "r²SCAN": 4.44, "PBEsol": 3.89, "LDA": 3.86, "HSE06": 5.52}, "last_filled_and_first_empty_levels'_shifts_from_the_polar_phase_eV": {"HSE06": [-0.06, 0.01]}, "lowest_sites_found": [{"what": "anion vacancy", "bonded_sites": ["Al", "Hf", "Hf", "Hf"], "nearest_dopant_A": 2.2}]}, "tetragonal (P4₂/nmc)": {"search": "PET-MAD relaxed 107 starts, of which 107 kept this phase, and r²SCAN+rVV10 refined 18.", "r²SCAN+rVV10": {"a_b_c_A": [5.163, 5.049, 5.05], "volume_per_cation_site_A3": 32.91, "by_element": {"Al": {"coordination": 4.0, "bond_A": 1.797, "bader_charge_e": 2.58}, "Hf": {"coordination": 6.6, "bond_A": 2.128, "bader_charge_e": 2.73}, "O": {"coordination": 3.2, "bond_A": 2.101, "bader_charge_e": -1.38}}, "rms_shift_from_the_pure_phase_A": 0.33, "share_of_Hf_and_Zr_with_eight_bonds_of_those_that_vacancies_allow": 0.46}, "r²SCAN": {"a_b_c_A": [5.184, 5.06, 5.061]}, "PBEsol": {"a_b_c_A": [5.158, 5.048, 5.05]}, "LDA": {"a_b_c_A": [5.104, 5.007, 5.008]}, "gap_eV": {"r²SCAN+rVV10": 4.72, "r²SCAN": 4.75, "PBEsol": 4.17, "LDA": 4.14, "HSE06": 5.88}, "last_filled_and_first_empty_levels'_shifts_from_the_polar_phase_eV": {"HSE06": [-0.03, 0.4]}, "lowest_sites_found": [{"what": "anion vacancy", "bonded_sites": ["Al", "Hf", "Hf", "Hf"], "nearest_dopant_A": 2.1}]}, "non-polar orthorhombic (Pbcn)": {"search": "PET-MAD relaxed 91 starts, of which 91 kept this phase, and r²SCAN+rVV10 refined 12.", "r²SCAN+rVV10": {"a_b_c_A": [5.643, 4.9, 5.166], "volume_per_cation_site_A3": 35.71, "by_element": {"Al": {"coordination": 5.4, "bond_A": 1.911, "bader_charge_e": 2.59}, "Hf": {"coordination": 5.8, "bond_A": 2.076, "bader_charge_e": 2.73}, "O": {"coordination": 2.9, "bond_A": 2.064, "bader_charge_e": -1.38}}}, "r²SCAN": {"a_b_c_A": [5.689, 4.894, 5.19]}, "PBEsol": {"a_b_c_A": [5.652, 4.901, 5.165]}, "gap_eV": {"r²SCAN+rVV10": 4.38, "r²SCAN": 4.42, "PBEsol": 4.04, "HSE06": 5.6}, "last_filled_and_first_empty_levels'_shifts_from_the_polar_phase_eV": {"HSE06": [-0.3, -0.15]}, "lowest_sites_found": [{"what": "anion vacancy", "bonded_sites": ["Al", "Hf", "Hf"], "nearest_dopant_A": 2.0}]}}, "r²SCAN+rVV10_structure_of_the_polar_phase": {"cell_A": [[10.446, 0.0, 0.0], [0.0, 9.985, 0.0], [0.0, 0.0, 10.077]], "fractional_positions": {"Al": "0.0039 0.0091 0.0100; 0.2837 0.2561 0.5146", "Hf": "0.0134 0.0101 0.4939; 0.9804 0.2353 0.2420; 0.9835 0.2368 0.7530; 0.0183 0.5074 0.0014; 0.0155 0.4993 0.5048; 0.9908 0.7422 0.2476; 0.9853 0.7491 0.7502; 0.2299 0.0123 0.2466; 0.2358 0.0237 0.7267; 0.2629 0.2373 0.9988; 0.2321 0.4926 0.2645; 0.2344 0.5094 0.7501; 0.2717 0.7254 0.0166; 0.2632 0.7407 0.4987; 0.5126 0.0089 0.9969; 0.5122 0.0107 0.4975; 0.4781 0.2402 0.2525; 0.4850 0.2460 0.7491; 0.5206 0.5064 0.9989; 0.5154 0.5089 0.5003; 0.4859 0.7414 0.2525; 0.4814 0.7441 0.7501; 0.7312 0.0072 0.2464; 0.7334 0.0095 0.7478; 0.7626 0.2399 0.9977; 0.7657 0.2420 0.4983; 0.7353 0.5074 0.2494; 0.7367 0.5132 0.7477; 0.7716 0.7467 0.9997; 0.7673 0.7407 0.4958", "O": "0.1269 0.1431 0.1144; 0.0987 0.1247 0.3566; 0.1424 0.1570 0.6073; 0.1071 0.1001 0.8733; 0.0650 0.4052 0.1801; 0.1847 0.3916 0.4378; 0.0646 0.4122 0.6887; 0.1820 0.4056 0.9259; 0.1390 0.6313 0.1349; 0.1138 0.6342 0.3806; 0.1344 0.6454 0.6293; 0.1220 0.6584 0.8838; 0.0802 0.8962 0.1368; 0.1763 0.8992 0.4150; 0.0735 0.9118 0.6718; 0.3801 0.1018 0.1225; 0.3543 0.1128 0.3763; 0.3847 0.1178 0.6180; 0.3587 0.1055 0.8691; 0.3144 0.3360 0.1747; 0.4290 0.3408 0.4327; 0.3183 0.3450 0.6774; 0.4343 0.3378 0.9312; 0.3873 0.6028 0.1265; 0.3654 0.6044 0.3766; 0.3841 0.6090 0.6269; 0.3695 0.6016 0.8785; 0.3193 0.8379 0.1823; 0.4315 0.8409 0.4286; 0.3157 0.8473 0.6738; 0.4089 0.8484 0.9257; 0.6298 0.1437 0.1233; 0.6113 0.1435 0.3735; 0.6346 0.1463 0.6243; 0.6100 0.1440 0.8743; 0.5641 0.4101 0.1819; 0.6818 0.4102 0.4299; 0.5690 0.4137 0.6808; 0.6864 0.4120 0.9270; 0.6387 0.6443 0.1233; 0.6166 0.6433 0.3746; 0.6338 0.6485 0.6240; 0.6168 0.6489 0.8744; 0.5663 0.9067 0.1736; 0.6796 0.9081 0.4261; 0.5624 0.9134 0.6797; 0.6770 0.9080 0.9269; 0.8838 0.0957 0.1146; 0.8571 0.1054 0.3711; 0.8863 0.1062 0.6218; 0.8545 0.1158 0.8673; 0.8127 0.3364 0.1777; 0.9320 0.3371 0.4257; 0.8204 0.3427 0.6776; 0.9367 0.3375 0.9326; 0.8891 0.6071 0.1242; 0.8669 0.6041 0.3732; 0.8847 0.6080 0.6243; 0.8708 0.6114 0.8751; 0.8213 0.8396 0.1794; 0.9323 0.8419 0.4213; 0.8188 0.8430 0.6744; 0.9373 0.8606 0.9229"}}, "notes_on_the_results": {"doubts": ["The cell that is listed as tetragonal is so only on average. It has distorted with the cell's own period, and only 46% of the Hf and Zr that could have eight bonds keep them. An undistorted tetragonal phase would lie higher.", "In LDA, the Pbcn phase relaxed to a structure nearer to the polar phase. It ended 0.14 Å rms from the pure polar phase, with 0 atoms over 0.7 Å from its sites, and 7% of the way to the antipolar phase."]}, "run_times": ["one phase's search with PET-MAD, and its r²SCAN+rVV10 relaxations in our DFT code, 5 runs (95 atoms): 759 to 1,245 s each on 4 vCPUs (AMD EPYC).", "one phase's search with PET-MAD, and its r²SCAN+rVV10 relaxations in our DFT code, 5 runs (95 atoms): 895 to 1,829 s each on 8 vCPUs (AMD EPYC, Intel Xeon).", "tighter r²SCAN+rVV10 relaxations of the phases in our DFT code, 5 runs (95 atoms): 75 to 178 s each on 8 vCPUs (AMD EPYC, Intel Xeon).", "r²SCAN+rVV10 single points in our DFT code, with a search for lower electronic states and Bader charges (95 atoms): 2,922 s on 8 vCPUs (Intel Xeon).", "the phases, bands and saddle relaxed again in r²SCAN, in our DFT code, with steps from PET-MAD (95 atoms): 3,337 s on 8 vCPUs (Intel Xeon).", "tighter r²SCAN relaxations of the phases in our DFT code (95 atoms): 392 s on 8 vCPUs (Intel Xeon).", "r²SCAN single points in our DFT code, with a search for lower electronic states (95 atoms): 759 s on 8 vCPUs (AMD EPYC).", "the phases, bands and saddle relaxed again in PBEsol, in our DFT code, with steps from PET-MAD (95 atoms): 1,420 s on 8 vCPUs (AMD EPYC).", "tighter PBEsol relaxations of the phases in our DFT code (95 atoms): 263 s on 8 vCPUs (Intel Xeon).", "PBEsol single points in our DFT code, with a search for lower electronic states (95 atoms): 207 s on 8 vCPUs (AMD EPYC).", "the phases, bands and saddle relaxed again in LDA, in our DFT code, with steps from PET-MAD (95 atoms): 1,616 s on 8 vCPUs (Intel Xeon).", "tighter LDA relaxations of the phases in our DFT code (95 atoms): 203 s on 8 vCPUs (Intel Xeon).", "LDA single points in our DFT code, with a search for lower electronic states (95 atoms): 218 s on 8 vCPUs (Intel Xeon).", "HSE06 single points in our DFT code, with a search for lower electronic states (95 atoms): 3,424 s on 16 vCPUs (Intel Xeon).", "r²SCAN+rVV10 single points in our DFT code, with a search for lower electronic states (95 atoms): 412 s on 8 vCPUs (Intel Xeon).", "HSE06 single points in our DFT code, with a search for lower electronic states, 2 runs (95 atoms): 14 to 76 s each on one H100."]}